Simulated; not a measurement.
{"formula": "CsRb2PaO4", "space_group": "C2/m", "property": "refractive index and optical absorption", "method": {"name": "r²SCAN by independent particles, moved to HSE06's gap, without excitons, local fields, phonons or spin–orbit coupling", "program": "dft", "known_error": "In our tests on 54 crystals with direct gaps over 1.2 eV, it missed the refractive index measured below the gap by 3% on average, while Abbe numbers were about a quarter too high, and absorption near the edge was often only half the measured."}, "notes": ["If p, d or f levels of Pa form a band edge, spin–orbit coupling mixes them, which can brighten a weak or forbidden transition, though not one that parity forbids, and can shrink the spread between polarisations. r²SCAN misplaces the f levels of Pa, so the transitions from or to them are unreliable.", "The onsets share the error of HSE06's gap. In our three tests on gaps that end in an empty f level, HSE06 without spin–orbit coupling lay 0 to 1.1 eV above the measured optical gap.", "The remaining notes are on the crystal's structure and ground state.", "Few compounds of Pa have been made, so a missing competing phase is likelier than usual.", "Where empty 5f levels set the gap, that in r²SCAN can be far narrower than a hybrid functional's, and we haven't tested it against measurement.", "With spin–orbit coupling a gap in r²SCAN is usually too narrow, so it needn't be nearer the real one than the gap without."], "caution": "Some of these results are doubtful; see the notes after them.", "structure": {"cell": {"a": 12.967, "b": 3.673, "c": 7.296, "beta": 101.66}, "sites": [["Cs", "2a", 0, 0, 0], ["Rb", "4i", 0.2541, 0, 0.7364], ["Pa", "2d", 0, 0.5, 0.5], ["O", "4i", 0.0902, 0, 0.4178], ["O", "4i", 0.4009, 0, 0.2423]], "relaxed_in": "r²SCAN", "starting_structure": "a calculated one from the Alexandria database"}, "values": {"refractive_index_at_long_wavelengths": 1.81, "electronic_permittivity": 3.28, "refractive_index_at_589_nm": 1.84, "refractive_index_at_589_nm_by_polarisation": {"at 28° from a": 1.77, "along b": 1.86, "at 39° from c": 1.9}, "birefringence_at_long_wavelengths": 0.115, "birefringence_at_589_nm": 0.125, "abbe_number": 35, "onset_of_direct_absorption_at_1_per_μm_eV": 4.6, "onset_above_band_gap_eV": 0.35, "onset_of_direct_absorption_at_10_per_μm_eV": 5.41, "direct_absorption_at_589_nm_per_μm": 0, "efficiency_of_an_ideal_solar_cell_0.5_μm_thick_by_direct_absorption_percent": 0.0}, "ground_state": {"method": "r²SCAN", "program": "dft", "energy_above_hull_meV_per_atom": 3, "magnetic_order": "none"}, "notes_on_the_results": {"notes": ["Every transition is moved up by 0.91 eV, which makes the least direct gap 4.28 eV, as in HSE06. The band gap in HSE06 is 4.25 eV, and without phonons nothing is absorbed between the two.", "The transition across r²SCAN's least direct gap, at Γ, is weak: its Kane energy 2|p|²/m is 0.21 eV, as a mean over polarisations. The first transition at that point whose mean Kane energy is 1 eV or more lies 1.31 eV higher.", "Direct absorption that is under 1 per μm, but can still matter in a thick piece, begins at the least direct gap of 4.28 eV.", "Some polarisation reaches 1 per μm at 4.31 eV, and at 4.90 eV all of them do, a spread of 0.59 eV. The first polarisation lies at 34° from c and the last at 20° from a, 87° apart.", "Up to 11 eV, the mean ε₂, smoothed by 0.1 eV, has 5 peaks, of which the lowest in energy and the most prominent are 2.5 at 6.1 eV, 2.8 at 6.9 eV, 3.2 at 7.9 eV and 3.3 at 10.2 eV.", "Spin–orbit coupling, which is left out, narrows the least direct gap by 0.14 eV, and may move the onsets by as much."]}, "run_times": {"this_property": ["HSE06 single point with band energies (8 atoms, 36 k-points, bands at 4 k-points): 1.9 min on 16 vCPUs (Intel Xeon).", "r²SCAN single point with independent-particle optics (8 atoms, 96 k-points, 77 bands, k·p interpolation between the k-points): 82 s on 4 vCPUs (Intel Xeon).", "r²SCAN single point with independent-particle optics (8 atoms, 96 k-points, 1 k-point for the optics, 28 empty bands): 20 s on 4 vCPUs (Intel Xeon).", "Together these used 37 vCPU-minutes."]}}